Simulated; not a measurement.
{"material": "amorphous Ge₁₅P₁₀Se₄₀Te₃₅", "nominal_atomic_percent": {"Ge": 15.0, "P": 10.0, "Se": 40.0, "Te": 35.0}, "how_its_cells_were_made": "A learned potential (a NEP) cooled 6 melts of about 100 atoms (starting temperature 1200 K) at 0.7 K/ps, under 0.3 GPa, and another, PET-MAD, annealed them. VASP, in r²SCAN+rVV10 without spin, then relaxed each glass's atoms and volume at 0 K. The melts were cooled under a load, which was chosen to bring six trial glasses near their measured densities. So fast a quench leaves more disorder than a real glass has, and the composition may really crystallise or unmix.", "cells": 6, "density": {"method": "The volume that VASP's r²SCAN+rVV10 gave after the learned potential's quench.", "known_error": "It was about 4% under the measured density in 32 chalcogenide glasses and films.", "g_per_cm3": 4.64}, "thermal_conductivity": {"method": "Calculated by the harmonic theory of Allen and Feldman, in r²SCAN+rVV10 without spin, by our plane-wave PAW DFT code. That relaxed each cell's atoms again at its volume, to 0.003 eV/Å, and found its force constants by perturbation theory, at 300 eV and Γ. They were interpolated to 4×4×4 wavevectors, with the long-ranged forces of the Born charges. Those forces are left out in cells 2 and 6, where the filled and empty levels at that k-point, which may be a defect's, lie within 0.5 eV, and the levels there are smeared by 0.05 eV. A mode's diffusivity sums its couplings to the others by the heat flux, and we gave that sum's delta function a Gaussian's standard deviation of 0.34 to 0.35 meV, which is four spacings of the lower half of the modes. The modes have Bose–Einstein statistics, and the structure is frozen at every temperature. Anharmonicity, the long free paths of sound waves, any electrons' heat and a film's interfaces are left out.", "known_error": "It usually reads low, and it failed its check on changes. For about 35 chalcogenide glasses and films at room temperature, it gave a median of about 0.75 of the measured value, and 0.6 to 1.15 for eight in ten. Most bulk selenides read about 0.7, as did Ge₂Sb₂Te₅, the best-measured film, while one laboratory's films and two Te-rich glasses mostly read high. It followed the changes among bulk Ge–Ga–Se glasses, but among like tellurides it did worse than assuming none. Other temperatures are unchecked, and many such glasses soften or crystallise below 600 K.", "numerical_tests": "In tests on about ten chalcogenide cells, another k-point moved the value at 300 K by up to 4%, and the recommended 500 eV by about 1% at most. Leaving out the Born charges' forces lowered it by 2 to 6%. VASP's force constants, with our own sum, gave 7% more in one cell. Twice the atoms moved GeSe₂'s by −1 ± 3%.", "cautions": ["Some of these results are doubtful; see the notes after them."], "at_300_k_w_per_m_k": 0.123, "its_standard_error_over_the_cells": 0.002, "by_cell_at_300_k_w_per_m_k": {"1": 0.132, "2": 0.116, "3": 0.124, "4": 0.121, "5": 0.123, "6": 0.124}, "thermal_diffusivity_at_300_k_mm2_per_s": 0.101, "by_temperature_w_per_m_k": {"100 K": 0.115, "150 K": 0.12, "200 K": 0.122, "250 K": 0.123, "300 K": 0.123, "400 K": 0.124, "500 K": 0.124, "600 K": 0.124}, "notes_on_the_results": {"cautions": ["In cells 1, 4 and 5, some interpolated modes away from Γ are imaginary, and are left out."]}}, "minimum_thermal_conductivity": {"method": "Cahill and Pohl's formula, for comparison, with the speeds of sound from Voigt's averages of VASP's r²SCAN+rVV10 elastic constants. For those a learned potential proposed how the ions follow a strain.", "known_error": "It reads high. For about 35 chalcogenides, the value at 300 K was a median 1.3 times the measured one, and 1.1 to 2.1 for eight in ten. Such cells' Young's moduli average about 14% under the measured ones, so the speeds are probably a little low.", "longitudinal_and_transverse_speeds_km_per_s": [2.17, 1.18], "at_300_k_w_per_m_k": 0.24, "at_high_temperature_w_per_m_k": 0.25}, "thermodynamics": {"method": "Our harmonic sums over the same r²SCAN+rVV10 modes of our DFT code, at constant volume.", "known_error": "They weren't checked against measurements. They leave out anharmonicity, expansion, the glass transition and the configurational entropy.", "heat_capacity_j_per_g_k": {"100 K": 0.196, "150 K": 0.23, "200 K": 0.247, "250 K": 0.256, "300 K": 0.262, "400 K": 0.268, "500 K": 0.271, "600 K": 0.272}, "vibrational_entropy_at_300_k_j_per_k_and_mole_of_atoms": 43.2, "zero_point_energy_mev_per_atom": 26.0}, "vibrations": {"method": "Our sums over the same harmonic r²SCAN+rVV10 modes and Allen–Feldman diffusivities of our DFT code, with the cells pooled. A participation ratio is 1 where all atoms share a mode's energy equally.", "known_error": "They weren't checked against measurements. In four cells of various glasses, VASP's wavenumbers agreed within about 5 cm⁻¹ (root mean square). So small a cell describes the lowest band poorly, and overstates a localised mode's participation ratio.", "columns": ["per cent of the modes", "their mean diffusivity in mm²/s", "per cent of the conductivity at 300 K", "their mean participation ratio at Γ", "per cent of the infrared intensity at Γ, by the Born charges of cells 1, 3, 4 and 5"], "by_wavenumber_per_cm": {"0 to 50": [19.9, 0.258, 53.3, 0.39, 3.9], "50 to 100": [28.2, 0.126, 36.5, 0.38, 12.0], "100 to 150": [13.2, 0.045, 6.1, 0.21, 12.1], "150 to 200": [11.6, 0.014, 1.5, 0.09, 10.0], "200 to 250": [8.8, 0.011, 0.9, 0.07, 20.7], "250 to 300": [9.6, 0.016, 1.3, 0.08, 25.9], "300 to 350": [4.9, 0.007, 0.3, 0.05, 8.6], "350 to 400": [2.6, 0.002, 0.1, 0.03, 3.7], "400 to 450": [1.2, 0.002, 0.0, 0.03, 3.1]}}, "dielectric_response": {"method": "Perturbation theory in r²SCAN+rVV10 by our DFT code, on one shifted k-point, with the ions' part from the harmonic modes at Γ. One soft mode can dominate that part in a cell, so these are medians over cells 1, 3, 4 and 5.", "known_error": "These weren't checked against measurements, and defect levels in a quenched cell's gap can inflate them. In 99 chalcogenide cells the electronic constant was a median 6% above that of a method in VASP, and the static one 9%. In cells 1, 3, 4 and 5, the program warned that the k-points may be too few for this response.", "electronic_dielectric_constant": 10.2, "static_dielectric_constant": 17.6, "mean_born_charges_e": {"Ge": 2.43, "P": 0.99, "Se": -1.24, "Te": 0.1}}, "run_times": ["r²SCAN+rVV10 relaxation, perturbation theory with a field and Allen–Feldman sums in our DFT code, 4 runs (100 atoms): 1,013 to 1,345 s each on 16 vCPUs (AMD EPYC).", "r²SCAN+rVV10 relaxation, perturbation theory and Allen–Feldman sums in our DFT code, 2 runs (100 atoms): 912 to 1,048 s each on 16 vCPUs (AMD EPYC)."]}